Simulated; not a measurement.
{"material": "I4/mmm In(101) on I4/mmm Tb₂O₂Te(101)", "family": "metals on semiconductors and insulators", "design": {"substrate": "Tb2O2Te", "film": "In", "fit": 1}, "method": "One abrupt interface between two stoichiometric slabs in vacuum, at 0 K, with the film strained to the substrate. Indices are on the axes of each space group's standard setting. Each crystal was relaxed beforehand in r²SCAN+rVV10 in VASP. The learned potential PET-MAD ranked its faces and endings, and with D3 chose the arrangement, and but for magnetic metals and some other magnets set the film's thinning and inner displacements and each slab's far face, which DFT holds as they are. r²SCAN+rVV10 in our DFT code (PAW, 480 eV, dipole correction) relaxed up to 6 Å on each side of the interface, and the same atoms of each slab alone, for up to three pairs of endings. The values are those of the pair with the highest work of separation less the cost of its two cuts, which is the potential's less what the bare slabs gain in DFT. Band edges are those of the unstrained bulk crystals in HSE06, plus any spin–orbit shift from r²SCAN in VASP, lined up by the atoms' potentials in each slab's middle, and followed to the interface along any field there.", "check_against_measurements": {"summary": "The barriers were compared with published measurements on 249 pairs, whatever face was measured and with a pair's two barriers related by its measured gap, and were 0.45 eV off for electrons and 0.53 for holes (root mean square), with the largest misses on wide gaps. Their differences between two substrates under one metal beat predicting none, though for electrons only narrowly without the gaps of over 5 eV, but those between two metals on one substrate didn't: they were 0.44 eV off against 0.38, though 70% of those measured at 0.2 eV or more had the right sign. The works were compared with those of 62 pairs, mostly from liquid drops on ceramics or glass and then raised by 28% (the median by which the solid metals' calculated surface energies exceed their liquids' measured surface tensions), and were 0.76 J/m² too high on average, most of all on nitrides, SiC and diamond, and their differences were worse than predicting none (1.04 against 0.54 J/m²). The dipole is unchecked. Where two metals' barriers were calculated to differ by 0.65 eV or more, the measured difference was typically a third of that, so a ranking of metals is the calculation's, and may not hold in real contacts. The 25 electron barriers that were calculated at 0.6 eV or less, with 1.5 eV or more for holes, were 0.5 eV too low on average. About a fifth of the library was added after this comparison: most of its magnets, ordered alloys and semimetals, every crystal of over 24 atoms, and those with Pr, Nd or a noble gas. Eleven electron barriers with those metals, seven of them Cr's, were then 0.77 eV off, or 0.43 without Cr on BN, which was 2.2 eV too low. Three more were stopped unfinished.", "properties": {"electron barrier": {"bar": "missed, with an error in a change of substrate of 0.63 eV, against a bar of 0.40 and 1.31 for predicting no change", "least_change_taken_as_resolved": "0.65 eV"}, "hole barrier": {"bar": "missed, with an error in a change of substrate of 0.80 eV, against a bar of 0.40 and 1.71 for predicting no change", "least_change_taken_as_resolved": "0.8 eV"}}, "failed": {"a barrier's change between two metals on one substrate": "an error of 0.44 eV, against a bar of 0.40 and 0.38 for predicting no change", "work of separation": "an error in a change of 1.04 J/m², against a bar of 0.45 and 0.54 for predicting no change"}}, "warnings": ["The 4f electrons of Tb are held in the core, as for a trivalent atom, by pslibrary's PAW files with an added f projector that was set by agreement with VASP.", "Nothing tests how far the two crystals would react in time, or whether this interface could be grown. Other faces, endings or oxygen contents can give very different values."], "caution": "Some of these results are doubtful; see the notes after them.", "substrate": {"formula": "Tb2O2Te", "space_group": "I4/mmm", "face": "(101)", "cells_in_the_ending": 1, "outer_planes_before_relaxing": "Tb, O at 0.3 Å, Te at 1.3 Å, O at 2.2 Å", "on_the_relaxed_bare_face": "each element's outermost atom lies at a depth of 0.0 Å for Tb, 0.0 Å for O and 1.0 Å for Te", "hse06_gap_eV": 1.76, "r2scan_rvv10_gap_without_spin_orbit_coupling_eV": 1.54, "spin_orbit_coupling_included": true, "bare_ionisation_energy_eV": 3.24, "bare_electron_affinity_eV": 1.48}, "film": {"formula": "In", "space_group": "I4/mmm", "face": "(101)", "cells_in_the_ending": 1, "outer_planes_before_relaxing": "In, In at 2.7 Å", "note": "The lattice lengths are the unstrained crystal's, and the bare levels the strained film's.", "bare_work_function_eV": 4.04}, "fit": "8 cells of In(101) on 3 of Tb₂O₂Te(101), with [12-1] along [1-3-1], in 76.6 Å² and 130 atoms; the film is strained by +1.9% and −1.4% in the plane and −0.2% along its normal", "values": {"electron_barrier_eV": 0.89, "hole_barrier_eV": 0.87, "work_of_separation_J_per_m2": 0.76, "shortest_distance_across_A": 2.38, "interface_dipole_eV": 1.67}, "standard_errors": {}, "definitions": {"electron_barrier_eV": "The substrate's conduction edge less the Fermi level.", "hole_barrier_eV": "The Fermi level less the substrate's valence edge.", "work_of_separation_J_per_m2": "The energy to part the interface into two relaxed slabs, with the film still strained.", "shortest_distance_across_A": "The shortest distance between an atom of the substrate and one of the film.", "interface_dipole_eV": "How far joining raises the film's levels against the substrate's, from where a common vacuum level puts them."}, "search": ["the learned potential PET-MAD, with D3's dispersion, relaxed 32 placings, and has a work of separation of 0.72 J/m² for this one", "Tb₂O₂Te ends, before relaxing and in one cell of its face, in Tb, O at 0.3 Å, Te at 1.3 Å, O at 2.2 Å", "the potential has no spin, and was given Y in place of Tb"], "other_endings": [], "bonding": "shortest distance across 2.38 Å (In–O, the film's atom first); contacts within 1.17 times their covalent radii and 0.7 Å of both atoms' shortest: In–O 1.3 per nm² at 2.38 Å, In–Tb 7.8 per nm² at 3.26–3.68 Å", "structure": {"cell_A": [[-5.876, -6.519, 0.0], [5.876, -6.519, 0.0], [0.0, 0.0, 48.0]], "symbols": "Tb O Te O Tb Tb O Te O Tb Tb O Te O Tb Tb O Te O Tb Tb O Te O Tb Tb O Te O Tb Tb O Te O Tb Tb O Te O Tb Tb O Te O Tb Tb O Te O Tb Tb O Te O Tb Tb O Te O Tb Tb O Te O Tb Tb O Te O Tb Tb O Te O Tb Tb O Te O Tb Tb O Te O Tb Tb O Te O Tb In In In In In In In In In In In In In In In In In In In In In In In In In In In In In In In In In In In In In In In In", "substrate_atoms": 90, "positions_from_the_learned_potential_A": [[-1.96, -4.95, 6.98], [0.0, -3.99, 6.98], [3.91, -7.28, 7.95], [-1.96, -4.24, 8.95], [-0.0, -3.19, 9.14], [-1.96, -5.87, 10.48], [0.0, -4.78, 10.75], [3.92, -8.33, 11.68], [-1.96, -5.37, 12.61], [0.0, -4.32, 12.94], [-0.0, -0.48, 14.15], [0.0, -5.95, 14.48], [-1.96, -2.99, 15.41], [0.0, -0.02, 16.35], [0.0, -5.5, 16.68], [-0.0, -1.66, 17.89], [3.92, -7.13, 18.22], [-1.96, -4.17, 19.15], [0.0, -1.2, 20.08], [3.92, -6.67, 20.41], [-0.0, -2.83, 21.62], [3.92, -8.31, 21.95], [-1.96, -5.34, 22.9], [0.0, -2.37, 23.81], [3.92, -7.82, 24.1], [0.0, -3.96, 25.4], [-1.96, -2.93, 25.63], [-1.92, -6.46, 26.66], [0.01, -3.24, 27.58], [-1.95, -2.21, 27.66], [1.96, -4.95, 6.98], [-1.96, -10.51, 6.98], [-3.92, -7.28, 7.95], [1.96, -4.24, 8.95], [-1.96, -9.71, 9.14], [1.96, -5.87, 10.48], [3.92, -4.78, 10.75], [-3.92, -8.33, 11.68], [1.96, -5.37, 12.61], [-1.96, -10.84, 12.94], [-1.96, -7.0, 14.15], [3.92, -5.95, 14.48], [1.96, -2.99, 15.41], [-1.96, -6.54, 16.35], [3.92, -5.5, 16.68], [-1.96, -8.18, 17.89], [-3.92, -7.13, 18.22], [1.96, -4.17, 19.15], [-1.96, -7.72, 20.08], [-3.92, -6.67, 20.41], [-1.96, -9.35, 21.62], [-3.92, -8.31, 21.95], [1.95, -5.34, 22.9], [-1.96, -8.89, 23.82], [-3.92, -7.82, 24.09], [-1.97, -10.5, 25.37], [1.96, -2.93, 25.63], [1.91, -6.47, 26.66], [-2.0, -9.88, 27.57], [1.96, -2.2, 27.65], [0.0, -11.46, 6.98], [1.96, -10.51, 6.98], [-0.0, -7.28, 7.95], [0.0, -10.75, 8.95], [1.96, -9.71, 9.14], [0.0, -12.39, 10.48], [-3.92, -4.78, 10.75], [0.0, -8.33, 11.68], [0.0, -11.88, 12.61], [1.96, -10.84, 12.94], [1.96, -7.0, 14.15], [-3.92, -5.95, 14.48], [0.0, -9.51, 15.41], [1.96, -6.54, 16.35], [-3.92, -5.5, 16.68], [1.96, -8.18, 17.89], [0.0, -7.13, 18.22], [0.0, -10.68, 19.15], [1.96, -7.72, 20.08], [0.0, -6.67, 20.41], [1.96, -9.35, 21.62], [0.0, -8.31, 21.95], [-0.0, -11.85, 22.88], [1.96, -8.89, 23.81], [0.0, -7.84, 24.11], [1.97, -10.5, 25.37], [0.0, -9.47, 25.65], [-0.0, -12.94, 26.59], [2.0, -9.89, 27.56], [0.01, -8.92, 27.74], [-1.28, -8.58, 41.02], [-0.27, -6.96, 38.32], [-2.19, -6.95, 35.7], [-1.21, -8.67, 33.22], [-0.03, -10.33, 30.85], [-4.22, -6.95, 41.02], [-3.2, -5.33, 38.32], [0.74, -11.84, 35.7], [-4.2, -6.8, 33.09], [-3.23, -8.55, 30.81], [1.66, -6.95, 41.02], [2.67, -5.33, 38.32], [0.74, -5.32, 35.7], [1.67, -6.86, 33.09], [2.73, -8.25, 30.67], [-1.28, -5.32, 41.02], [-0.27, -3.7, 38.32], [-2.19, -3.69, 35.7], [-1.25, -5.39, 32.94], [-0.35, -7.11, 30.51], [1.66, -10.21, 41.02], [2.67, -8.59, 38.32], [0.74, -8.58, 35.7], [1.96, -10.2, 33.11], [-3.33, -4.97, 29.26], [1.66, -3.69, 41.02], [-3.2, -8.59, 38.32], [0.74, -2.06, 35.7], [1.67, -3.77, 33.08], [3.3, -4.98, 29.23], [-1.28, -2.06, 41.02], [-0.27, -0.44, 38.32], [3.68, -6.95, 35.7], [-1.05, -2.18, 32.96], [-0.0, -4.14, 29.83], [4.6, -5.32, 41.02], [-0.27, -10.22, 38.32], [-2.19, -10.21, 35.7], [4.53, -5.5, 33.02], [-0.06, -0.41, 30.17]], "relaxed_positions_A": [[-1.96, -4.95, 6.98], [0.0, -3.99, 6.98], [3.91, -7.28, 7.95], [-1.96, -4.24, 8.95], [-0.0, -3.19, 9.14], [-1.96, -5.87, 10.48], [0.0, -4.78, 10.75], [3.92, -8.33, 11.68], [-1.96, -5.37, 12.61], [0.0, -4.32, 12.94], [0.0, -0.48, 14.15], [0.0, -5.95, 14.48], [-1.96, -2.99, 15.41], [0.0, -0.02, 16.35], [0.0, -5.5, 16.68], [0.0, -1.66, 17.89], [3.92, -7.13, 18.22], [-1.96, -4.17, 19.15], [0.0, -1.2, 20.08], [3.92, -6.67, 20.41], [0.0, -2.83, 21.62], [3.92, -8.31, 21.95], [-1.96, -5.34, 22.91], [0.0, -2.38, 23.82], [3.92, -7.81, 24.12], [0.0, -3.98, 25.43], [-1.95, -2.92, 25.66], [-1.93, -6.45, 26.67], [0.01, -3.25, 27.6], [-1.95, -2.2, 27.71], [1.96, -4.95, 6.98], [-1.96, -10.51, 6.98], [-3.92, -7.28, 7.95], [1.96, -4.24, 8.95], [-1.96, -9.71, 9.14], [1.96, -5.87, 10.48], [3.92, -4.78, 10.75], [-3.92, -8.33, 11.68], [1.96, -5.37, 12.61], [-1.96, -10.84, 12.94], [-1.96, -7.0, 14.15], [3.92, -5.95, 14.48], [1.96, -2.99, 15.41], [-1.96, -6.54, 16.35], [3.92, -5.5, 16.68], [-1.96, -8.18, 17.89], [-3.92, -7.13, 18.22], [1.96, -4.17, 19.15], [-1.96, -7.72, 20.08], [-3.92, -6.67, 20.41], [-1.96, -9.35, 21.62], [-3.92, -8.31, 21.95], [1.96, -5.34, 22.9], [-1.95, -8.9, 23.83], [-3.92, -7.81, 24.12], [-1.96, -10.51, 25.42], [1.96, -2.93, 25.65], [1.94, -6.45, 26.65], [-2.0, -9.88, 27.61], [1.97, -2.19, 27.7], [0.0, -11.46, 6.98], [1.96, -10.51, 6.98], [-0.0, -7.28, 7.95], [0.0, -10.75, 8.95], [1.96, -9.71, 9.14], [0.0, -12.39, 10.48], [-3.92, -4.78, 10.75], [0.0, -8.33, 11.68], [0.0, -11.88, 12.61], [1.96, -10.84, 12.94], [1.96, -7.0, 14.15], [-3.92, -5.95, 14.48], [0.0, -9.51, 15.41], [1.96, -6.54, 16.35], [-3.92, -5.5, 16.68], [1.96, -8.18, 17.89], [0.0, -7.13, 18.22], [0.0, -10.68, 19.15], [1.96, -7.72, 20.08], [0.0, -6.67, 20.41], [1.96, -9.35, 21.62], [0.0, -8.31, 21.95], [-0.0, -11.85, 22.88], [1.96, -8.9, 23.83], [0.0, -7.83, 24.14], [1.97, -10.51, 25.43], [0.0, -9.46, 25.69], [0.0, -12.94, 26.57], [2.0, -9.88, 27.61], [0.0, -8.89, 27.79], [-1.51, -8.57, 41.0], [-0.49, -6.95, 38.3], [-2.42, -6.94, 35.67], [-1.27, -8.61, 33.21], [-0.05, -10.32, 30.82], [-4.44, -6.94, 41.0], [-3.43, -5.32, 38.3], [0.51, -11.83, 35.67], [-4.27, -6.7, 33.05], [-3.11, -8.49, 30.85], [1.43, -6.94, 41.0], [2.44, -5.32, 38.3], [0.51, -5.31, 35.67], [1.56, -6.88, 33.12], [2.79, -8.13, 30.72], [-1.51, -5.31, 41.0], [-0.49, -3.69, 38.3], [-2.42, -3.68, 35.67], [-1.31, -5.29, 32.9], [-0.27, -7.04, 30.6], [1.43, -10.2, 41.0], [2.44, -8.58, 38.3], [0.51, -8.57, 35.67], [1.96, -10.13, 33.01], [-3.26, -4.88, 29.43], [1.43, -3.68, 41.0], [-3.43, -8.58, 38.3], [0.51, -2.05, 35.67], [1.61, -3.8, 32.98], [3.24, -4.98, 29.37], [-1.51, -2.05, 41.0], [-0.49, -0.43, 38.3], [3.45, -6.94, 35.67], [-1.01, -2.1, 32.91], [0.02, -4.1, 29.82], [4.37, -5.31, 41.0], [-0.49, -10.21, 38.3], [-2.42, -10.2, 35.67], [4.4, -5.42, 32.95], [0.03, -0.41, 30.25]], "largest_force_eV_per_A": 0.02}, "notes_on_the_results": {"known_limit": "Against measurements of liquid metals on crystals with a gap, this method's works of separation did worse than predicting no change. They are those of ideal, clean faces, and can be many times the measured ones, above all on diamond, SiC and nitrides. Where our DFT code holds a lanthanide's 4f shell in the core, it uses pslibrary's PAW files with an added f projector. That projector was set by agreement with VASP, so a repeat in VASP isn't wholly independent. ", "warnings": ["The calculated cell of In differs in shape from its measured one by over 5%, so the fit and the strains may not be the real crystal's."]}, "run_times": ["structure search with the learned potential PET-MAD and D3 (130 atoms): 213 s on 16 vCPUs (AMD EPYC).", "r²SCAN+rVV10 potentials and edges of a bulk crystal in our DFT code (5 atoms): 7 s on 16 vCPUs (AMD EPYC).", "HSE06 band edges of a bulk crystal in our DFT code (5 atoms): 41 s on 16 vCPUs (AMD EPYC).", "r²SCAN+rVV10 relaxation of a slab in our DFT code, 3 runs (40 to 130 atoms): 38 to 471 s each on 16 vCPUs (AMD EPYC).", "r²SCAN+rVV10 single point of a slab in our DFT code, 3 runs (40 to 130 atoms): 38 to 363 s each on 16 vCPUs (AMD EPYC)."]}